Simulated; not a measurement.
{"material": "amorphous Si₆₂H₂₄N₇O₇ at 2.322 g/cm³", "nominal_atomic_percent": {"H": 24.0, "N": 7.0, "O": 7.0, "Si": 62.0}, "how_its_cells_were_made": "Learned potentials (NEPs) cooled 6 melts of about 118 atoms (starting temperature 2200 to 2500 K) at 4.8 to 21 K/ps, at the stated density. Of several coolings of each, the amorphous one of lowest energy was annealed by the learned potential PET-MAD. The amorphous ones were 4 from NEP89 and 2 from the NEP fitted to PBEsol. VASP, in r²SCAN+rVV10 without spin, then relaxed each glass's atoms at 0 K. Springs hindered gas molecules from forming while it was hot, and O from bonding to C or H. The density is an input. So fast a quench leaves far more dangling bonds than a real film has, and the composition may really crystallise or unmix.", "cells": 6, "density": {"method": "It's an input.", "g_per_cm3": 2.32}, "pressure": {"method": "The static pressure at that density, in r²SCAN+rVV10 by our DFT code.", "known_error": "It was within 1.5 GPa of VASP's in 19 films. It depends on the quench, and isn't a prediction of a deposited film's stress.", "gpa": 4.5}, "thermal_conductivity": {"method": "Calculated by the harmonic theory of Allen and Feldman, in r²SCAN+rVV10 without spin, by our plane-wave PAW DFT code. That relaxed each cell's atoms again at its volume, to 0.003 eV/Å, and found its force constants by perturbation theory, at 500 eV and the k-point (¼, ¼, ¼). They were interpolated to 4×4×4 wavevectors, with the long-ranged forces of the Born charges. Those forces are left out in cells 2 and 3, and the levels there are smeared by 0.05 eV. A mode's diffusivity sums its couplings to the others by the heat flux, and we gave that sum's delta function a Gaussian's standard deviation of 1.2 to 1.3 meV, which is four spacings of the lower half of the modes. The modes have Bose–Einstein statistics, and the structure is frozen at every temperature. Anharmonicity, the long free paths of sound waves, any electrons' heat and a film's interfaces are left out.", "known_error": "It failed its check, and can read far too low. For 17 films of silicon nitride, silicon and carbon at room temperature, it gave a median 0.7 of the measured value, and 0.4 to 1.0 for eight in ten. It told them apart no better than one constant does. Hydrogenated silicon came out at a third of the measured value, and a bulk diamond-like carbon at under a tenth. Three carbon films read 0.8 to 1.5 at room temperature, and 0.4 to 0.9 at 100 K.", "numerical_tests": "In tests on ten networks' cells, more k-points moved the value at 300 K by 1% or less, and the Born charges' forces by up to 3%. Twice the atoms raised silicon's by 11%. VASP's force constants, with our own sum, agreed within about 1% in one cell.", "cautions": ["Some of these results are doubtful; see the notes after them."], "at_300_k_w_per_m_k": 0.625, "its_standard_error_over_the_cells": 0.01, "by_cell_at_300_k_w_per_m_k": {"1": 0.668, "2": 0.592, "3": 0.593, "4": 0.634, "5": 0.607, "6": 0.657}, "thermal_diffusivity_at_300_k_mm2_per_s": 0.336, "by_temperature_w_per_m_k": {"100 K": 0.367, "150 K": 0.481, "200 K": 0.551, "250 K": 0.596, "300 K": 0.625, "400 K": 0.659, "500 K": 0.678, "600 K": 0.688}, "notes_on_the_results": {"cautions": ["In cells 1, 3, 4 and 6, halving or doubling the Gaussian changes the value at 100 K by 10 to 13%.", "Cell 2: Its response to a field was very uneven, or off by over 10% by the program's estimate, so it was run again without the field."]}}, "minimum_thermal_conductivity": {"method": "Cahill and Pohl's formula, for comparison, with the speeds of sound from Voigt's averages of VASP's r²SCAN+rVV10 elastic constants. For those a learned potential proposed how the ions follow a strain.", "known_error": "For 17 films, the value at 300 K was a median 0.75 of the measured one, and 0.55 to 1.5 for eight in ten. It told them apart no better than one constant does.", "longitudinal_and_transverse_speeds_km_per_s": [7.26, 4.09], "at_300_k_w_per_m_k": 1.2, "at_high_temperature_w_per_m_k": 1.5}, "thermodynamics": {"method": "Our harmonic sums over the same r²SCAN+rVV10 modes of our DFT code, at constant volume.", "known_error": "They weren't checked against measurements. They leave out anharmonicity, expansion, the glass transition and the configurational entropy.", "heat_capacity_j_per_g_k": {"100 K": 0.291, "150 K": 0.46, "200 K": 0.602, "250 K": 0.715, "300 K": 0.802, "400 K": 0.922, "500 K": 0.998, "600 K": 1.05}, "vibrational_entropy_at_300_k_j_per_k_and_mole_of_atoms": 15.0, "zero_point_energy_mev_per_atom": 109.0}, "vibrations": {"method": "Our sums over the same harmonic r²SCAN+rVV10 modes and Allen–Feldman diffusivities of our DFT code, with the cells pooled. A participation ratio is 1 where all atoms share a mode's energy equally.", "known_error": "They weren't checked against measurements. In four cells of various glasses, VASP's wavenumbers agreed within about 5 cm⁻¹ (root mean square). So small a cell describes the lowest band poorly, and overstates a localised mode's participation ratio.", "columns": ["per cent of the modes", "their mean diffusivity in mm²/s", "per cent of the conductivity at 300 K", "their mean participation ratio at Γ", "per cent of the infrared intensity at Γ, by the Born charges of cells 1, 4, 5 and 6"], "by_wavenumber_per_cm": {"0 to 200": [21.7, 0.619, 60.8, 0.39, 1.1], "200 to 400": [21.7, 0.321, 27.6, 0.35, 4.4], "400 to 600": [26.3, 0.124, 10.2, 0.25, 10.4], "600 to 800": [11.8, 0.044, 1.1, 0.08, 23.8], "800 to 1000": [8.0, 0.028, 0.3, 0.05, 33.2], "1000 to 1200": [2.5, 0.013, 0.0, 0.04, 10.1], "1200 to 1400": [0.1, 0.001, 0.0, 0.01, 0.2], "2000 to 2200": [4.3, 0.003, 0.0, 0.01, 9.2], "2200 to 2400": [3.1, 0.002, 0.0, 0.01, 4.1], "2400 to 2600": [0.1, 0.0, 0.0, 0.01, 0.3], "3200 to 3400": [0.1, 0.0, 0.0, 0.01, 0.4], "3400 to 3600": [0.1, 0.0, 0.0, 0.01, 0.2]}}, "dielectric_response": {"method": "Perturbation theory in r²SCAN+rVV10 by our DFT code, on a shifted 2×2×2 mesh, with the ions' part from the harmonic modes at Γ. One soft mode can dominate that part in a cell, so these are medians over cells 1, 4, 5 and 6.", "known_error": "These weren't checked against measurements, and defect levels in a quenched cell's gap can inflate them. In 16 cells the electronic constant was a median 7% above that of a method in VASP, and the static one 11%.", "electronic_dielectric_constant": 10.9, "static_dielectric_constant": 13.1, "mean_born_charges_e": {"H": -0.56, "N": -3.04, "O": -2.47, "Si": 0.86}}, "run_times": ["r²SCAN+rVV10 relaxation, perturbation theory with a field and Allen–Feldman sums in our DFT code, 5 runs (116 to 121 atoms): 948 to 1,818 s each on 16 vCPUs (AMD EPYC).", "r²SCAN+rVV10 relaxation, perturbation theory and Allen–Feldman sums in our DFT code, 2 runs (117 to 118 atoms): 748 to 764 s each on 16 vCPUs (AMD EPYC)."]}